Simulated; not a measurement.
{"material": "amorphous As₃₈S₆₂", "nominal_atomic_percent": {"As": 38.0, "S": 62.0}, "how_its_cells_were_made": "A learned potential (a NEP) cooled 6 melts of about 100 atoms (starting temperature 1200 K) at 0.7 K/ps, under 0.3 GPa, and another, PET-MAD, annealed them. VASP, in r²SCAN+rVV10 without spin, then relaxed each glass's atoms and volume at 0 K. The melts were cooled under a load, which was chosen to bring six trial glasses near their measured densities. So fast a quench leaves more disorder than a real glass has, and the composition may really crystallise or unmix.", "cell": "Number 4 of 6. One cell's values scatter about the glass's.", "atoms_in_the_cell": {"As": 38, "S": 62}, "structure": {"method": "A learned potential's quench, last relaxed in r²SCAN+rVV10 by our DFT code.", "cubic_cell_side_angstrom": 13.893, "positions_angstrom": {"As": [[0.29, 11.63, 5.41], [4.31, 11.53, 9.31], [7.43, 3.01, 6.6], [10.28, 7.54, 1.24], [9.07, 3.92, 3.57], [3.11, 6.17, 8.03], [7.3, 2.62, 11.06], [4.32, 13.35, 4.17], [3.3, 5.14, 2.55], [10.61, 7.24, 7.83], [7.72, 0.93, 1.04], [1.31, 7.88, 12.05], [12.65, 12.76, 9.0], [5.71, 5.31, 10.42], [8.26, 8.96, 5.35], [13.41, 10.39, 2.07], [11.22, 0.84, 1.51], [3.06, 10.73, 2.85], [10.41, 2.12, 4.77], [9.64, 9.34, 10.02], [12.7, 12.95, 12.38], [6.06, 12.19, 13.77], [5.11, 1.22, 8.56], [1.37, 0.47, 7.21], [2.37, 2.89, 5.37], [11.78, 6.15, 4.15], [12.9, 3.12, 11.15], [5.19, 8.04, 3.57], [12.79, 8.8, 5.99], [0.04, 3.34, 1.03], [1.26, 6.19, 5.06], [11.02, 5.59, 10.89], [7.44, 12.01, 5.57], [10.94, 10.18, 13.22], [1.74, 9.21, 8.83], [4.27, 6.93, 12.7], [3.27, 2.33, 0.44], [6.74, 8.84, 13.32]], "S": [[2.04, 2.63, 7.61], [4.01, 12.21, 12.68], [6.96, 0.16, 12.9], [6.41, 10.01, 6.1], [7.26, 1.19, 9.28], [9.04, 10.88, 4.41], [5.12, 3.25, 11.23], [7.06, 3.61, 4.44], [12.99, 0.47, 7.4], [4.09, 13.17, 10.9], [12.35, 2.53, 2.47], [0.08, 13.63, 10.63], [1.33, 0.87, 4.99], [9.01, 1.38, 6.33], [8.37, 7.5, 12.4], [9.54, 2.04, 0.37], [5.23, 8.71, 11.65], [7.47, 10.86, 12.57], [12.64, 10.76, 11.8], [8.84, 11.11, 8.82], [6.54, 2.89, 1.14], [8.86, 6.22, 0.01], [13.74, 12.27, 3.28], [6.44, 12.71, 3.66], [11.48, 11.27, 1.24], [1.57, 1.87, 1.89], [3.47, 12.83, 2.1], [2.11, 9.73, 11.0], [5.06, 12.97, 7.72], [9.42, 12.47, 10.27], [11.7, 8.64, 9.25], [2.72, 6.28, 11.15], [5.1, 6.38, 1.98], [2.63, 8.03, 13.88], [11.23, 5.23, 8.61], [1.75, 6.78, 2.93], [11.84, 8.12, 13.58], [3.46, 11.4, 5.01], [10.65, 3.41, 11.42], [9.84, 5.45, 5.11], [0.92, 9.46, 5.18], [13.69, 2.07, 13.02], [8.58, 7.73, 8.82], [12.12, 10.92, 6.2], [0.48, 4.08, 4.82], [4.84, 2.26, 2.11], [7.83, 4.62, 10.07], [11.46, 8.39, 4.14], [2.91, 4.59, 0.37], [2.23, 11.32, 8.3], [5.5, 1.83, 6.4], [0.96, 10.98, 0.35], [11.43, 5.74, 1.95], [5.17, 5.22, 8.21], [7.42, 7.71, 3.59], [10.09, 0.3, 3.38], [0.59, 12.92, 13.89], [5.08, 9.86, 2.2], [3.74, 8.33, 8.12], [13.18, 5.32, 11.63], [10.64, 13.83, 9.36], [3.37, 5.73, 5.77]]}}, "density": {"method": "The volume that VASP's r²SCAN+rVV10 gave after the learned potential's quench.", "known_error": "It was about 4% under the measured density in 32 chalcogenide glasses and films.", "g_per_cm3": 2.99}, "thermal_conductivity": {"method": "Calculated by the harmonic theory of Allen and Feldman, in r²SCAN+rVV10 without spin, by our plane-wave PAW DFT code. That relaxed the cell's atoms again at its volume, to 0.003 eV/Å, and found its force constants by perturbation theory, at 300 eV and Γ. They were interpolated to 4×4×4 wavevectors, with the long-ranged forces of the Born charges. A mode's diffusivity sums its couplings to the others by the heat flux, and we gave that sum's delta function a Gaussian's standard deviation of 0.55 meV, which is four spacings of the lower half of the modes. The modes have Bose–Einstein statistics, and the structure is frozen at every temperature. Anharmonicity, the long free paths of sound waves, any electrons' heat and a film's interfaces are left out.", "known_error": "It usually reads low, and it failed its check on changes. For about 35 chalcogenide glasses and films at room temperature, it gave a median of about 0.75 of the measured value, and 0.6 to 1.15 for eight in ten. Most bulk selenides read about 0.7, as did Ge₂Sb₂Te₅, the best-measured film, while one laboratory's films and two Te-rich glasses mostly read high. It followed the changes among bulk Ge–Ga–Se glasses, but among like tellurides it did worse than assuming none. Other temperatures are unchecked, and many such glasses soften or crystallise below 600 K.", "at_300_k_w_per_m_k": 0.193, "along_x_y_and_z_at_300_k_w_per_m_k": [0.173, 0.215, 0.19], "by_temperature_w_per_m_k": {"100 K": 0.156, "150 K": 0.174, "200 K": 0.183, "250 K": 0.189, "300 K": 0.193, "400 K": 0.196, "500 K": 0.198, "600 K": 0.199}}, "dielectric_response": {"method": "Perturbation theory in r²SCAN+rVV10 by our DFT code, on one shifted k-point, with the ions' part from the harmonic modes at Γ. One soft mode can dominate that part in a cell.", "known_error": "These weren't checked against measurements, and defect levels in a quenched cell's gap can inflate them. In 99 chalcogenide cells the electronic constant was a median 6% above that of a method in VASP, and the static one 9%.", "electronic_dielectric_constant": 5.87, "static_dielectric_constant": 8.11, "mean_born_charges_e": {"As": 1.9, "S": -1.16}}, "run_times": ["r²SCAN+rVV10 relaxation, perturbation theory with a field and Allen–Feldman sums in our DFT code (100 atoms): 622 s on 16 vCPUs (AMD EPYC)."]}